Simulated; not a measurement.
{"formula": "SrO", "space_group": "Fm-3m", "property": "the elastic constants, and the bulk, shear and Young's moduli", "method": {"name": "small strains, starting from the crystal as relaxed in RPBE", "program": "our DFT code", "run_in": "RPBE", "as_run": ["Our DFT code strained the relaxed crystal, in RPBE."], "in_general": "The cell is strained slightly along each independent direction, its atoms are relaxed, and the elastic constants are read from the stresses, in the ground state's own method and magnetic order. The moduli are Hill's means for a dense polycrystal at 0 K. They say how a perfect crystal gives at first, and nothing of when it yields or breaks. Our DFT code, VASP or ABINIT gives the forces and stresses, and our own scripts fit the constants to them. Outside our DFT code they also relax the atoms, and they correct VASP's stress for its cutoff."}, "notes": ["Our DFT code strained the relaxed crystal, in RPBE."], "values": {"bulk_modulus_in_GPa": 76, "shear_modulus_in_GPa": 51, "Young's_modulus_in_GPa": 124}, "structure": {"cell": {"a": 5.257}, "sites": [["Sr", "4a", 0, 0, 0], ["O", "4b", 0.5, 0.5, 0.5]], "relaxed_in": "RPBE", "starting_structure": "a measured one from the Crystallography Open Database"}, "notes_on_the_results": {"notes": ["Elastic constants in GPa (atoms relaxed under strains of about 1%): C₁₁ = 138, C₁₂ = 44.4, C₄₄ = 53.5.", "A polycrystal, by Hill's mean: bulk modulus 75.7 GPa, shear modulus 50.8 GPa, Young's modulus 124 GPa, Poisson's ratio 0.23."]}, "run_times": {"this_calculation": ["Our DFT code, RPBE relaxation in a fixed cell for the elastic constants, 2 runs (2 atoms, 8×8×8 k-mesh, 1 step): 1 to 2 s each on 4 vCPUs (Intel Xeon)."]}}